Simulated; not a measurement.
{"formula": "Na3TiV2O6", "space_group": "C2/m", "property": "magnetic ground state among collinear orders", "method": {"name": "r²SCAN+U (U = 1.4 eV on Ti and 1 eV on V)", "program": "dft", "known_error": "On oxides and halides with a U in our tests, it told rightly whether a magnet has a net moment or is an antiferromagnet in 158 of 184, missed measured ordered moments by 0.3 μB on average, and gave an order to 10 of 11 that really have none. Its competing phases and elements may have used any of our builds. Put on one zero, their energies agreed within 0.13 meV per atom in nine of ten, but about one magnetic run in fifty ended in another state."}, "notes": ["The moments are spins alone, and a site's is that within a sphere whose radius is about 0.4 of its atom's shortest bond.", "In our tests on oxides, the gap in r²SCAN with a U missed measured ones by 0.5 eV on average, and was about as often too wide as too narrow."], "caution": "Some of these results are doubtful; see the notes after them.", "values": {"magnetic_order": "antiferromagnetic", "kind_of_order_is_decided_in_this_method": true, "net_moment_μB_per_formula_unit": 0.0, "site_moments_μB": {"V": [1.82, -1.82]}, "list_of_orders": [{"order": "the ground state's order (spins opposed in none of the V–V pairs at 2.85 Å, all at 3.11 Å, all at 5.63 Å and none at 5.65 Å)", "energy_meV_per_magnetic_atom": -30}, {"order": "spins opposed in none of the V–V pairs at 2.85 Å, all at 3.11 Å, none at 5.63 Å and all at 5.65 Å", "energy_meV_per_magnetic_atom": -30}, {"order": "spins opposed in none of the V–V pairs at 2.85 Å, half at 3.11 Å, half at 5.63 Å and all at 5.65 Å", "energy_meV_per_magnetic_atom": -18.3}, {"order": "spins opposed in none of the V–V pairs at 2.85 Å, half at 3.11 Å, all at 5.63 Å and half at 5.65 Å", "energy_meV_per_magnetic_atom": -18.2}, {"order": "parallel spins", "energy_meV_per_magnetic_atom": 0}, {"order": "spins opposed in all of the V–V pairs at 2.85 Å, none at 3.11 Å, all at 5.63 Å and all at 5.65 Å", "energy_meV_per_magnetic_atom": 122}]}, "structure": {"cell": {"a": 5.292, "b": 8.928, "c": 5.642, "beta": 108.29}, "sites": [["Na", "2a", 0, 0, 0], ["Na", "4g", 0, 0.3287, 0], ["Ti", "2d", 0, 0.5, 0.5], ["V", "4h", 0, 0.1612, 0.5], ["O", "4i", 0.2513, 0, 0.7081], ["O", "8j", 0.2234, 0.339, 0.7025]], "relaxed_in": "r²SCAN+U (U = 1.4 eV on Ti and 1 eV on V)", "starting_structure": "a calculated one from the Alexandria database"}, "ground_state": {"method": "r²SCAN+U", "program": "dft", "energy_above_hull_meV_per_atom": 0}, "notes_on_the_results": {"notes": ["By their coarse meshes of k-points, the list's energies can be several meV off.", "The lowest calculated mixture of competing phases rests on the fitted energy of V, with which that metal's compounds are usually off by 0.1 eV for each of its atoms, and seldom by over 0.3. Alloys and other metal-rich compounds of V are left out in r²SCAN+U, and one of them might lower the mixture.", "Spins are parallel out to 2.88 Å, and opposed in all of the V–V pairs at 3.08 Å.", "This is the lowest state found from 15 collinear starts. The list's distances and energies, per V, are from rougher runs with fewer k-points, on the structure relaxed from parallel spins. With the two compared states relaxed and with the full k-points, this state lies 35 meV per V below parallel spins. The list leaves out further states, from −18.2 up.", "The electrons with a U may settle in several states, and this is the lowest that a search found in this cell."]}}